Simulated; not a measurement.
{"formula": "Sc2CoPt", "space_group": "P4/mmm", "property": "plasma frequency and Fermi velocity", "method": {"name": "r²SCAN", "program": "The DFT code and BoltzTraP2 26.3.1", "known_error": "In our tests on 28 metals, its plasma frequencies missed the measured ones by 13% in the median and were mostly too high, most of all in the magnets Fe and FeSn, at 1.7 and 2.6 times the measured."}, "notes": ["BoltzTraP2 interpolated the bands from 294 irreducible k-points. The sums over the Fermi surface are at 300 K, without spin–orbit coupling. The plasma frequency is Drude's, unscreened. All electrons are taken to have one mean free path λ, which isn't calculated. Correlations that make electrons heavier are left out.", "These are the figures of the magnetic order that is given, and can change much with that order.", "The remaining notes are on the crystal's structure and ground state.", "r²SCAN can give a metal moments that are too large, or that the real one lacks, and can choose the wrong order."], "values": {"plasma_frequency_eV": 5.19, "rms_fermi_velocity_1e5_m_per_s": 7.02, "resistivity_times_mean_free_path_1e-16_ohm_m2": 13.1, "lowest_plasma_frequency_eV": 4.67, "highest_plasma_frequency_eV": 6.09, "resistivity_times_mean_free_path_along_best_axis_1e-16_ohm_m2": 10.1, "resistivity_times_mean_free_path_along_worst_axis_1e-16_ohm_m2": 15.5, "spin_polarisation_of_current_percent": 53}, "structure": {"cell": {"a": 4.524, "c": 3.285}, "sites": [["Sc", "2e", 0, 0.5, 0.5], ["Co", "1a", 0, 0, 0], ["Pt", "1c", 0.5, 0.5, 0]], "relaxed_in": "r²SCAN", "starting_structure": "a calculated one from the Alexandria database"}, "ground_state": {"method": "r²SCAN", "program": "dft", "energy_above_hull_meV_per_atom": 0, "magnetic_order": "ferromagnetic"}, "notes_on_the_results": {"notes": ["The plasma frequency is 4.67 eV in the ab plane and 6.09 along c, with a root mean square of 5.19.", "The resistivity times λ is 15.5 × 10⁻¹⁶ Ω m² in the ab plane and 10.1 along c, with a harmonic mean of 13.1.", "The mean plasma frequency is 4.54 eV for the majority spin and 2.51 eV for the minority spin, which add in squares. In these sums the two spins have 0.27 and 0.08 states per eV and atom, with root-mean-square velocities of 7.01 and 7.04 × 10⁵ m/s. With one relaxation time, the current's spin polarisation is 53%, in favour of the majority spin."]}, "run_times": {"this_property": ["r²SCAN single point with band energies, 3 runs (4 atoms, 3,168 k-points, spin-polarised): from 9 s (bands at 117 k-points) to 18 s (bands at 320 k-points) on 16 vCPUs, summing to 38 s.", "BoltzTraP2, band interpolation and Boltzmann transport, 2 runs (4 atoms, 9 bands): 17 s (117 irreducible k-points) and 25 s (294 irreducible k-points) on 4 vCPUs (AMD EPYC).", "Together these used 13 vCPU-minutes."]}}